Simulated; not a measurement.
{"material": "amorphous SiO₂/largely crystalline HfO₂ with an oxide layer of Cs, at 3.6×10¹⁴ cations/cm²", "family": "thinner and thicker dipole layers between amorphous silica and largely crystalline hafnia", "design": {"dopant": "Cs", "codopant": null, "share": 50, "cations": 4}, "added_cations_1e14_per_cm2": {"Cs": 3.63}, "method": "Learned potentials made this structure. NEP89 quenched the two films, and PET-MAD relaxed them, and then, with every mass set to 25 u, melted the middle of the stack at 5000 K, held it at 3200 K for 4.5 ps, cooled it to 1400 K in 9 ps and then to 100 K, and relaxed it. r²SCAN at 500 eV (PAW, Γ point, dipole correction) then relaxed it for up to 12 steps, towards 0.12 eV/Å. Atoms tagged 0 stayed where the potentials put them, and those tagged 2 moved as one body. The undoped stacks' and crystalline oxides' values were calculated beforehand in the DFT code, with the same PAW files. A threshold shift is the vacuum step of a blank, which is the same stack with a layer of HfO₂, less this stack's. The blank's layer has as many cations as this one. What HSE06 adds to the blank is taken from a blank with eight. No cell was tested for whether bonds still join the silica to the hafnia.", "check_against_measurements": "At this dose the method failed its check. With La, Al and Y, mean shifts from the blank were 0.165 V off, where predicting no shift gives 0.166, though the three came out in the measured order. From the stack with no layer, which wasn't the check's zero, they were 0.05 V off. The measured values were interpolated or scaled from other doses, and the other elements and quantities are unchecked at this one. No measured shift was compared for Cs.", "limits": "There is no silicon channel, gate metal or fixed charge, and the layer was put at the interface by hand. The potentials have no explicit long-range electrostatics. PET-MAD's energies favour large dipoles more than r²SCAN's do, so it probably exaggerates differences between layers. The slab's free faces can set its gap. The melt's height is fixed by an assumed volume for each oxide, which the added thickness mostly repeats.", "note": "This is one small glass. Its step scatters from glass to glass by 0.6 to 1.2 V, depending on the layer, so only the mean of many is a prediction. A state's shares are as the DFT code divides it among the atoms, and another division would give other shares.", "zero_of_the_shifts": "The blank only adds HfO₂ to HfO₂, which should shift nothing, yet its vacuum step lies 0.21 ± 0.05 V from that of the stack with no layer, for an unknown cause. So the zero of these shifts is unsure by about that much, and those from the blank were mostly more negative than the measured ones.", "threshold_shift_of_all_cells_V": {"mean": -1.535, "standard_error": 0.116, "cells": 126, "mean_from_the_stack_with_no_layer": -1.317}, "r2SCAN": {"vacuum_step_hafnia_less_silica_eV": 2.22, "slab_gap_eV": 1.772, "highest_filled_state_shares": {"O": 0.92, "Si": 0.0, "Hf": 0.05, "Cs": 0.03}, "lowest_empty_state_shares": {"O": 0.69, "Si": 0.28, "Hf": 0.0, "Cs": 0.03}, "threshold_shift_V": -3.892, "largest_force_left_eV_per_angstrom": 0.092, "dopants": {"Cs": {"effective_coordination_number": 5.31, "oxygen_bond_angstrom": 3.0, "share_of_its_oxygens_on_Si": 0.59, "share_of_its_oxygens_on_Hf": 0.45}}, "Si_O_Si_bridges": 48, "oxygens_on_one_Si": 1, "O_O_bonds": 0}, "structure_from_the_learned_potentials": {"cell_angstrom": [10.5, 10.5, 28.0], "elements": "O Si O O O O O O O O O O O Si Si Si O O Si Si O O O O Si Si O Si Si O Si O Si O O O O Si O Si Si O O O Si O O O O O Si O O O O O O O Si O Si O Si O O Si Si Si Si O O O Hf O O Hf Hf O O O O O O O O O O O O Hf O O O Hf O Hf O O O O O O Hf O Hf O O Hf Hf Hf O O Hf O O O Hf Hf O O O O Hf O Hf Hf O Hf O Hf O Hf O O Hf Hf O O O Hf O O O Hf Cs Cs O Cs O Cs", "tags": "011001110001000011001101111100011001001110000010100101100001111000110011111211222221112122211112112122211122112122221122112121221122211222111212111111", "positions_angstrom": [[9.02, 7.674, 5.894], [8.238, 7.847, 11.912], [3.369, 8.382, 10.536], [6.569, 7.898, 8.504], [5.704, 0.952, 7.546], [3.452, 8.873, 13.118], [7.156, 6.672, 12.293], [2.673, 1.678, 9.5], [7.184, 9.766, 5.957], [5.627, 4.313, 5.328], [6.888, 3.154, 7.213], [0.892, 2.426, 11.541], [9.786, 10.264, 5.854], [10.114, 6.482, 6.233], [3.222, 9.884, 6.175], [6.782, 3.162, 5.585], [9.724, 7.472, 12.521], [1.857, 6.894, 13.127], [4.653, 4.762, 6.594], [9.652, 3.538, 5.869], [5.623, 6.158, 10.211], [1.053, 7.144, 10.558], [3.261, 10.345, 7.727], [5.797, 2.724, 9.617], [5.781, 5.863, 11.803], [2.081, 7.966, 9.583], [1.521, 9.496, 9.428], [0.647, 6.708, 12.068], [9.175, 4.836, 8.491], [6.327, 1.685, 5.094], [5.993, 0.391, 6.022], [7.115, 10.119, 9.897], [3.543, 9.6, 11.67], [0.166, 2.249, 5.728], [3.303, 5.57, 6.17], [0.353, 5.096, 12.077], [5.41, 5.811, 7.56], [2.508, 6.942, 6.587], [5.109, 9.97, 11.542], [5.608, 2.753, 11.246], [7.723, 8.8, 9.161], [2.224, 7.022, 8.179], [3.272, 8.268, 6.094], [9.987, 6.098, 7.825], [8.67, 9.215, 6.385], [1.891, 0.118, 5.553], [8.467, 7.919, 10.302], [4.352, 3.371, 7.431], [6.654, 1.515, 11.731], [10.084, 5.055, 5.422], [0.534, 0.724, 6.257], [10.025, 4.272, 9.814], [1.067, 7.062, 5.875], [2.627, 0.444, 11.66], [6.045, 4.213, 11.891], [8.748, 9.251, 8.007], [8.274, 3.358, 5.013], [9.363, 3.619, 7.452], [5.638, 2.512, 8.019], [4.081, 2.487, 11.69], [6.624, 10.381, 11.439], [4.521, 6.384, 12.703], [0.764, 4.004, 10.92], [4.597, 10.316, 5.454], [0.81, 0.624, 7.886], [6.348, 6.304, 8.76], [2.553, 2.18, 11.062], [3.418, 7.31, 13.605], [2.168, 0.381, 8.776], [7.698, 5.417, 8.755], [7.619, 9.355, 12.303], [2.328, 3.939, 10.538], [0.16, 7.471, 17.748], [0.19, 8.754, 19.323], [7.149, 8.734, 19.305], [1.926, 0.682, 22.554], [1.953, 10.129, 18.763], [1.767, 6.238, 17.207], [3.675, 7.081, 22.986], [3.675, 9.888, 22.927], [7.174, 9.89, 22.934], [7.176, 1.831, 22.985], [3.675, 4.638, 22.932], [8.931, 6.291, 17.24], [7.149, 3.509, 19.347], [5.539, 6.273, 17.202], [8.915, 4.685, 20.978], [1.857, 8.73, 17.265], [8.924, 7.406, 21.171], [8.924, 0.684, 22.557], [5.424, 9.933, 20.973], [5.412, 1.031, 17.335], [3.665, 6.03, 18.867], [5.4, 10.076, 18.818], [8.776, 1.06, 17.256], [1.925, 5.933, 22.559], [0.145, 6.067, 19.175], [3.602, 7.175, 15.163], [8.914, 9.934, 20.972], [8.94, 8.758, 17.347], [7.173, 4.64, 22.94], [5.424, 4.684, 20.977], [5.426, 0.683, 22.558], [7.156, 0.747, 19.191], [5.42, 4.92, 18.788], [3.676, 8.719, 19.177], [3.675, 1.829, 22.984], [0.176, 3.269, 21.459], [0.13, 2.293, 17.369], [1.891, 4.902, 18.818], [1.923, 4.68, 20.976], [8.781, 3.539, 17.356], [3.677, 8.518, 21.456], [1.926, 2.154, 21.167], [5.425, 7.406, 21.173], [1.922, 9.929, 20.971], [3.689, 7.436, 17.357], [8.931, 4.885, 18.843], [0.173, 9.888, 22.924], [0.176, 7.081, 22.984], [3.689, 0.765, 19.235], [0.206, 0.728, 18.868], [0.176, 8.518, 21.454], [5.462, 8.73, 17.286], [7.175, 3.274, 21.461], [8.947, 10.19, 18.792], [7.177, 7.082, 22.987], [3.676, 3.27, 21.458], [0.143, 3.554, 19.245], [7.134, 2.188, 17.796], [0.177, 1.829, 22.983], [8.924, 5.935, 22.562], [5.428, 2.156, 21.172], [7.182, 6.034, 19.128], [7.176, 7.477, 17.717], [5.426, 5.934, 22.562], [8.925, 2.158, 21.17], [0.174, 4.639, 22.93], [5.413, 3.494, 17.35], [3.704, 2.186, 17.827], [3.709, 3.539, 19.365], [1.925, 7.403, 21.169], [0.21, 2.481, 15.488], [7.175, 8.523, 21.458], [9.264, 1.438, 9.692], [8.727, 4.466, 14.664], [2.04, 3.483, 17.421], [2.406, 4.15, 14.706], [2.141, 0.992, 17.208], [0.991, 10.335, 14.684]]}, "structure_after_r2SCAN": {"cell_angstrom": [10.5, 10.5, 28.0], "elements": "O Si O O O O O O O O O O O Si Si Si O O Si Si O O O O Si Si O Si Si O Si O Si O O O O Si O Si Si O O O Si O O O O O Si O O O O O O O Si O Si O Si O O Si Si Si Si O O O Hf O O Hf Hf O O O O O O O O O O O O Hf O O O Hf O Hf O O O O O O Hf O Hf O O Hf Hf Hf O O Hf O O O Hf Hf O O O O Hf O Hf Hf O Hf O Hf O Hf O O Hf Hf O O O Hf O O O Hf Cs Cs O Cs O Cs", "tags": "011001110001000011001101111100011001001110000010100101100001111000110011111211222221112122211112112122211122112122221122112121221122211222111212111111", "positions_angstrom": [[9.02, 7.674, 5.894], [8.205, 7.834, 11.902], [3.346, 8.367, 10.499], [6.569, 7.898, 8.504], [5.704, 0.952, 7.546], [3.428, 8.809, 13.072], [7.124, 6.66, 12.24], [2.676, 1.7, 9.452], [7.184, 9.766, 5.957], [5.627, 4.313, 5.328], [6.888, 3.154, 7.213], [0.921, 2.434, 11.501], [9.786, 10.264, 5.854], [10.114, 6.482, 6.233], [3.222, 9.884, 6.175], [6.782, 3.162, 5.585], [9.692, 7.462, 12.48], [1.815, 6.878, 13.004], [4.653, 4.762, 6.594], [9.652, 3.538, 5.869], [5.609, 6.116, 10.17], [0.978, 7.141, 10.49], [3.261, 10.345, 7.727], [5.807, 2.708, 9.606], [5.769, 5.828, 11.76], [2.053, 7.96, 9.58], [1.503, 9.492, 9.4], [0.586, 6.687, 12.006], [9.175, 4.836, 8.491], [6.327, 1.685, 5.094], [5.993, 0.391, 6.022], [7.105, 10.128, 9.886], [3.535, 9.569, 11.657], [0.166, 2.249, 5.728], [3.303, 5.57, 6.17], [0.291, 5.08, 12.011], [5.41, 5.811, 7.56], [2.508, 6.942, 6.587], [5.099, 9.936, 11.501], [5.614, 2.735, 11.24], [7.713, 8.807, 9.166], [2.224, 7.022, 8.179], [3.272, 8.268, 6.094], [9.987, 6.098, 7.825], [8.67, 9.215, 6.385], [1.891, 0.118, 5.553], [8.452, 7.916, 10.288], [4.352, 3.371, 7.431], [6.638, 1.495, 11.732], [10.084, 5.055, 5.422], [0.534, 0.724, 6.257], [10.027, 4.239, 9.779], [1.067, 7.062, 5.875], [2.632, 0.424, 11.569], [6.063, 4.19, 11.855], [8.748, 9.251, 8.007], [8.274, 3.358, 5.013], [9.363, 3.619, 7.452], [5.638, 2.512, 8.019], [4.082, 2.472, 11.653], [6.607, 10.363, 11.441], [4.464, 6.335, 12.542], [0.78, 4.005, 10.887], [4.597, 10.316, 5.454], [0.81, 0.624, 7.886], [6.348, 6.304, 8.76], [2.569, 2.175, 11.027], [3.38, 7.218, 13.485], [2.168, 0.381, 8.776], [7.698, 5.417, 8.755], [7.614, 9.347, 12.285], [2.338, 3.957, 10.495], [0.095, 6.9, 17.409], [0.099, 8.2, 18.957], [7.114, 8.18, 18.932], [1.86, 0.1, 22.188], [1.863, 9.583, 18.43], [1.728, 5.686, 16.863], [3.609, 6.499, 22.62], [3.608, 9.306, 22.561], [7.107, 9.308, 22.568], [7.11, 1.249, 22.619], [3.609, 4.056, 22.566], [8.872, 5.708, 16.865], [7.076, 2.943, 18.966], [5.46, 5.71, 16.868], [8.849, 4.103, 20.612], [1.76, 8.189, 16.941], [8.858, 6.824, 20.805], [8.858, 0.102, 22.191], [5.358, 9.351, 20.607], [5.351, 0.457, 16.961], [3.607, 5.462, 18.568], [5.35, 9.53, 18.472], [8.717, 0.478, 16.866], [1.859, 5.351, 22.193], [0.08, 5.496, 18.816], [3.58, 6.894, 14.985], [8.848, 9.352, 20.607], [8.887, 8.188, 16.953], [7.107, 4.059, 22.574], [5.358, 4.103, 20.612], [5.36, 0.101, 22.192], [7.099, 0.19, 18.821], [5.359, 4.336, 18.436], [3.606, 8.169, 18.832], [3.609, 1.247, 22.618], [0.11, 2.687, 21.093], [0.079, 1.75, 17.051], [1.841, 4.343, 18.482], [1.857, 4.098, 20.61], [8.713, 2.967, 17.004], [3.611, 7.937, 21.09], [1.86, 1.572, 20.801], [5.359, 6.824, 20.807], [1.856, 9.347, 20.605], [3.633, 6.918, 17.134], [8.862, 4.317, 18.494], [0.107, 9.306, 22.558], [0.11, 6.499, 22.618], [3.62, 0.199, 18.853], [0.119, 0.179, 18.509], [0.11, 7.936, 21.089], [5.418, 8.174, 16.966], [7.109, 2.692, 21.096], [8.875, 9.608, 18.43], [7.11, 6.5, 22.621], [3.61, 2.688, 21.092], [0.082, 2.986, 18.855], [7.072, 1.614, 17.431], [0.111, 1.248, 22.618], [8.858, 5.353, 22.196], [5.361, 1.574, 20.807], [7.124, 5.468, 18.769], [7.114, 6.902, 17.37], [5.36, 5.352, 22.196], [8.859, 1.576, 20.804], [0.108, 4.057, 22.564], [5.348, 2.929, 16.96], [3.638, 1.616, 17.459], [3.657, 2.963, 18.984], [1.859, 6.821, 20.803], [0.134, 2.01, 15.142], [7.109, 7.941, 21.093], [9.34, 1.355, 9.871], [8.65, 3.89, 14.43], [1.986, 2.939, 17.065], [2.292, 3.9, 14.54], [2.034, 0.449, 16.854], [0.626, 9.782, 14.583]]}, "run_times": ["melt and quench of 2 cells with the learned potential PET-MAD, 64 runs (150 atoms): 2,106 to 4,467 s each on 4 vCPUs (AMD EPYC, Intel Xeon).", "r²SCAN relaxation, 127 runs (150 atoms): 109 to 1,030 s each on 16 vCPUs (AMD EPYC, Intel Xeon).", "HSE06 single point, 4 runs (150 atoms): 405 to 669 s each on 16 vCPUs (AMD EPYC, Intel Xeon)."]}